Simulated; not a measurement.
{"formula": "NaLi2TlI4", "space_group": "I-42m", "property": "band gap", "method": {"name": "HSE06, without phonons or spin–orbit coupling, but for the values that name the coupling", "program": "dft", "known_error": "In our tests on ten halides of Tl or Pb, HSE06 without spin–orbit coupling missed the measured gap by 0.3 eV on average, either way."}, "notes": ["HSE06's band edges were sought on its k-mesh, at points where the ground state's bands lie at or near their edges, and where its own levels pointed to a narrower gap. So a place that symmetry doesn't fix is usually taken from those bands, and is only rough.", "The change that spin–orbit coupling makes to the gap is from HSE06 made self-consistent with it.", "In our tests on five halides of Tl or Pb, HSE06's gap with the coupling was 0.4 to 1.0 eV narrower than the measured one.", "Coordinates of k are in the reciprocal axes of the conventional cell."], "structure": {"cell": {"a": 6.731, "c": 14.261}, "sites": [["Na", "2a", 0, 0, 0], ["Li", "4d", 0, 0.5, 0.25], ["Tl", "2b", 0, 0, 0.5], ["I", "8i", 0.2287, 0.2287, 0.1489]], "relaxed_in": "r²SCAN+rVV10", "starting_structure": "a calculated one from the Alexandria database"}, "values": {"band_gap_eV": 3.95, "gap_type": "indirect", "valence_top_at": "near k = (0.4, 0, 0)", "conduction_bottom_at": "zone-boundary point k = (0, 0, 1)", "least_direct_gap_eV": 4.19, "least_direct_gap_at": "near k = (0.46, 0, 0.05)", "band_gap_with_spin_orbit_eV": 3.43, "least_direct_gap_with_spin_orbit_eV": 3.78}, "ground_state": {"method": "r²SCAN+rVV10", "program": "dft", "energy_above_hull_meV_per_atom": 104, "band_gap_eV": 3.45, "band_gap_with_spin_orbit_eV": 2.94, "magnetic_order": "none"}, "run_times": {"this_property": ["HSE06 single point with band energies, 2 runs (8 atoms, 16 k-points, bands at 4 k-points): 14 to 16 s each on 16 vCPUs (Intel Xeon).", "HSE06+SOC single point with band energies (8 atoms, 16 k-points, bands at 4 k-points): 1.8 min on 16 vCPUs (Intel Xeon).", "Together these used 37 vCPU-minutes."]}}